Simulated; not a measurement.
{"material": "amorphous Lu₀.₈Al₀.₂O₁.₅ on GaN", "family": "amorphous insulators on GaN and silicon carbide", "design": {"channel": "GaN", "host": "Lu", "guest": "Al", "share": 0.2, "nitrogen": 0}, "what": "one cell of amorphous Lu₀.₈Al₀.₂O₁.₅", "formula": "Al8Lu32O60", "method": "Quenched from the melt with the learned potential PET-MAD, which also gave the vibrations, and relaxed with its cell in r²SCAN (our DFT code). The gap with vibrations is from one snapshot, so its difference from the gap at rest is noisy. A gap is at Γ. It passes over one filled level for every 20 anions, and up to as many empty ones that are spread over fewer than ten atoms. The optical permittivity is from r²SCAN in VASP.", "check_against_measurements": {"summary": "Barriers for holes were compared with 18 photoemission values from three groups, mostly of simple oxides on GaN. A change of insulator within one group's values was 0.63 eV off, against 1.03 eV for predicting no change, but among the metal oxides alone it was hardly better than predicting no change. Barriers for electrons failed the same check (1.6 eV off, no better than no change), and oxynitrides, the interface's own dipole and the other properties are unchecked.", "properties": {"barrier for holes": {"bar": "missed, with an error in a change of 0.63 eV, where 0.5 was allowed and predicting no change gives 1.03", "least_change_taken_as_resolved": "0.65 eV"}}, "failed": {"barrier for electrons": "an error in a change of 1.63 eV, against a bar of 0.50 and 1.60 for predicting no change"}}, "known_limit": "Against 12 measured cases on GaN and SiC, ten of this method's conduction edges were within about 0.8 eV, as often high as low. MgO's was about 3 eV too low, and that of an oxide of Al and Ti 1.5 eV too high. So a change in the barrier for electrons between insulators was no better than predicting none.", "caveats": ["By our own rule, a cell is partly crystallised if its cations' strongest Bragg peak is over half a perfect crystal's. Glassy ones have 0.15 to 0.4 of it, and some lie between.", "The hybrid's gaps of these glasses can miss those of real films by about 2 eV either way. Silica's is 9.9 eV against a measured 8.9 (Afanas'ev and Stesmans, 2000), and MgO's barriers on GaN are 2.3 eV for holes and 0.1 for electrons, against a measured 1.2 and 2.8 (Supardan and colleagues, 2019)."], "quench_ps": 14.4, "partly_crystallised": false, "density_g_cm3": 8.338, "optical_permittivity_zz": 3.535, "gap_ev": {"r2scan": 3.841, "hse06": 5.033, "dielectric_dependent_pbe0": 6.075, "dielectric_dependent_pbe0_with_vibrations": 5.857}, "cations": {"Al": {"anions_around": 4.375, "median_bond_angstrom": 1.826}, "Lu": {"anions_around": 6.125, "median_bond_angstrom": 2.235}}, "largest_force_left_ev_angstrom": 0.032, "structure_from_learned_potential": {"lattice_angstrom": [[11.036, 0.0, 0.0], [0.0, 11.036, 0.0], [0.0, 0.0, 11.036]], "sites_fractional": [["Lu", 0.3376, 0.5972, 0.2785], ["Lu", 0.0485, 0.0203, 0.2292], ["O", 0.4491, 0.0262, 0.6119], ["Al", 0.2616, 0.8704, 0.9352], ["Al", 0.9331, 0.6296, 0.9674], ["O", 0.6533, 0.6172, 0.5433], ["Lu", 0.8591, 0.2585, 0.2534], ["Al", 0.5287, 0.9216, 0.0603], ["O", 0.8969, 0.5044, 0.5707], ["O", 0.9994, 0.06, 0.4053], ["Lu", 0.212, 0.5637, 0.951], ["O", 0.1282, 0.4045, 0.8691], ["Lu", 0.2084, 0.6782, 0.6776], ["Lu", 0.0632, 0.1888, 0.5338], ["O", 0.3821, 0.4487, 0.3987], ["O", 0.1434, 0.18, 0.9379], ["O", 0.1376, 0.8538, 0.2991], ["Lu", 0.5014, 0.4618, 0.7224], ["O", 0.193, 0.323, 0.4631], ["O", 0.721, 0.3879, 0.3491], ["Lu", 0.4426, 0.8643, 0.5215], ["Lu", 0.9883, 0.3168, 0.9922], ["Lu", 0.7517, 0.531, 0.1946], ["O", 0.8439, 0.6756, 0.105], ["O", 0.4086, 0.7821, 0.3311], ["O", 0.2897, 0.7232, 0.8642], ["O", 0.3377, 0.3113, 0.1566], ["O", 0.6409, 0.1187, 0.7651], ["Lu", 0.4697, 0.392, 0.032], ["O", 0.9409, 0.2725, 0.6623], ["Lu", 0.2572, 0.267, 0.7997], ["O", 0.7421, 0.1438, 0.5453], ["Al", 0.6492, 0.7096, 0.6738], ["O", 0.6177, 0.2833, 0.112], ["Al", 0.7054, 0.5098, 0.8986], ["Lu", 0.527, 0.9646, 0.7835], ["Lu", 0.3039, 0.9089, 0.2161], ["Lu", 0.838, 0.1072, 0.7231], ["O", 0.3907, 0.4944, 0.8759], ["Lu", 0.5907, 0.1327, 0.2213], ["O", 0.2453, 0.8675, 0.599], ["O", 0.5823, 0.8402, 0.9256], ["Lu", 0.4775, 0.6725, 0.9537], ["Lu", 0.777, 0.8548, 0.0193], ["Lu", 0.9439, 0.8201, 0.7496], ["Lu", 0.0472, 0.4814, 0.4284], ["O", 0.1905, 0.1252, 0.673], ["O", 0.1546, 0.5945, 0.3146], ["O", 0.6177, 0.8363, 0.1637], ["O", 0.3707, 0.5728, 0.6087], ["O", 0.9028, 0.8284, 0.3837], ["O", 0.1503, 0.496, 0.6065], ["O", 0.3612, 0.5704, 0.0928], ["O", 0.6233, 0.5484, 0.0325], ["O", 0.3845, 0.8291, 0.0499], ["O", 0.9554, 0.3102, 0.4086], ["O", 0.8437, 0.7307, 0.8852], ["Lu", 0.8418, 0.6773, 0.4963], ["Al", 0.295, 0.4347, 0.5476], ["O", 0.3741, 0.3273, 0.6453], ["O", 0.1242, 0.9092, 0.8265], ["Lu", 0.0155, 0.0308, 0.9593], ["O", 0.5877, 0.6167, 0.2921], ["O", 0.9533, 0.986, 0.6178], ["O", 0.8733, 0.3965, 0.1251], ["O", 0.8682, 0.4908, 0.8956], ["Lu", 0.7935, 0.9835, 0.4385], ["Lu", 0.997, 0.4703, 0.7324], ["O", 0.0666, 0.6234, 0.0588], ["O", 0.496, 0.1891, 0.3875], ["O", 0.9008, 0.5829, 0.3321], ["O", 0.7791, 0.7953, 0.6443], ["O", 0.7648, 0.091, 0.2841], ["O", 0.8637, 0.9649, 0.8597], ["O", 0.0603, 0.6377, 0.8135], ["O", 0.3426, 0.9779, 0.8407], ["O", 0.2342, 0.0938, 0.2625], ["O", 0.6157, 0.3694, 0.5872], ["Lu", 0.5742, 0.4827, 0.4322], ["Lu", 0.0027, 0.7139, 0.2258], ["O", 0.6255, 0.376, 0.8624], ["O", 0.4397, 0.0334, 0.144], ["O", 0.6249, 0.6081, 0.7963], ["O", 0.1901, 0.9596, 0.0568], ["Lu", 0.548, 0.1862, 0.5772], ["O", 0.0291, 0.7262, 0.5834], ["Lu", 0.0673, 0.8843, 0.4829], ["Lu", 0.678, 0.203, 0.9395], ["Lu", 0.2909, 0.1476, 0.0608], ["Al", 0.2311, 0.9803, 0.7199], ["O", 0.9916, 0.174, 0.1298], ["O", 0.8691, 0.2008, 0.9018], ["O", 0.6185, 0.8736, 0.4205], ["O", 0.4008, 0.2361, 0.9249], ["Al", 0.574, 0.7758, 0.3008], ["O", 0.9458, 0.9104, 0.1042], ["O", 0.6448, 0.037, 0.0341], ["Lu", 0.8016, 0.3391, 0.5299], ["Lu", 0.3232, 0.2539, 0.3354], ["O", 0.5211, 0.8017, 0.6786]]}, "structure_after_r2scan": {"lattice_angstrom": [[10.713, 0.233, -0.109], [0.233, 11.26, -0.117], [-0.109, -0.117, 11.191]], "sites_fractional": [["Lu", 0.3392, 0.6075, 0.2756], ["Lu", 0.0203, 0.0372, 0.2399], ["O", 0.4543, 0.0261, 0.6221], ["Al", 0.2632, 0.8701, 0.9329], ["Al", 0.918, 0.6251, 0.9877], ["O", 0.6481, 0.629, 0.5431], ["Lu", 0.8333, 0.274, 0.2339], ["Al", 0.5195, 0.9131, 0.0574], ["O", 0.8959, 0.5038, 0.5595], ["O", 0.0108, 0.0569, 0.4271], ["Lu", 0.2048, 0.5652, 0.9427], ["O", 0.1253, 0.4029, 0.8638], ["Lu", 0.2179, 0.6744, 0.6715], ["Lu", 0.0775, 0.1987, 0.5268], ["O", 0.3795, 0.452, 0.3905], ["O", 0.14, 0.1814, 0.9311], ["O", 0.1285, 0.8656, 0.2954], ["Lu", 0.5005, 0.4481, 0.7278], ["O", 0.2011, 0.3231, 0.4537], ["O", 0.7128, 0.4028, 0.3446], ["Lu", 0.4503, 0.8676, 0.5307], ["Lu", 0.9855, 0.3209, 0.9853], ["Lu", 0.7461, 0.5458, 0.2042], ["O", 0.8306, 0.6862, 0.1136], ["O", 0.404, 0.7987, 0.3359], ["O", 0.2938, 0.7218, 0.865], ["O", 0.3378, 0.3087, 0.1506], ["O", 0.6437, 0.1207, 0.7566], ["Lu", 0.4688, 0.3872, 0.0349], ["O", 0.9482, 0.276, 0.6537], ["Lu", 0.2572, 0.2629, 0.7998], ["O", 0.7446, 0.1511, 0.5422], ["Al", 0.6463, 0.6964, 0.6856], ["O", 0.6366, 0.2563, 0.1228], ["Al", 0.7035, 0.4963, 0.9063], ["Lu", 0.5447, 0.961, 0.7951], ["Lu", 0.2929, 0.9203, 0.2159], ["Lu", 0.8443, 0.1114, 0.7167], ["O", 0.3854, 0.4833, 0.8785], ["Lu", 0.6006, 0.1023, 0.2212], ["O", 0.2517, 0.8655, 0.6031], ["O", 0.5826, 0.8198, 0.9347], ["Lu", 0.4738, 0.6646, 0.9574], ["Lu", 0.7787, 0.8615, 0.0169], ["Lu", 0.9503, 0.818, 0.7553], ["Lu", 0.045, 0.4806, 0.4187], ["O", 0.1916, 0.1206, 0.6734], ["O", 0.1528, 0.6052, 0.3202], ["O", 0.6189, 0.8673, 0.1799], ["O", 0.3841, 0.5588, 0.6054], ["O", 0.9023, 0.828, 0.3869], ["O", 0.154, 0.495, 0.5972], ["O", 0.3594, 0.5665, 0.0943], ["O", 0.6212, 0.5374, 0.0378], ["O", 0.3814, 0.822, 0.0573], ["O", 0.9539, 0.3085, 0.3914], ["O", 0.8649, 0.738, 0.8983], ["Lu", 0.8415, 0.6848, 0.502], ["Al", 0.2999, 0.4297, 0.5408], ["O", 0.3743, 0.3184, 0.6422], ["O", 0.1282, 0.9131, 0.8224], ["Lu", 0.0118, 0.0363, 0.9628], ["O", 0.5788, 0.6324, 0.2947], ["O", 0.9282, 0.9652, 0.6143], ["O", 0.8686, 0.4126, 0.1188], ["O", 0.8691, 0.4956, 0.8956], ["Lu", 0.7998, 0.9883, 0.4451], ["Lu", 0.9985, 0.4778, 0.7243], ["O", 0.0628, 0.6184, 0.0627], ["O", 0.5018, 0.1686, 0.3811], ["O", 0.8974, 0.5912, 0.3323], ["O", 0.7832, 0.7683, 0.6683], ["O", 0.7929, 0.087, 0.281], ["O", 0.8589, 0.9698, 0.8579], ["O", 0.0772, 0.6343, 0.7988], ["O", 0.3523, 0.9722, 0.8463], ["O", 0.2231, 0.1041, 0.2574], ["O", 0.6139, 0.371, 0.5817], ["Lu", 0.5682, 0.4973, 0.4405], ["Lu", 0.0005, 0.7211, 0.2334], ["O", 0.6252, 0.3665, 0.8723], ["O", 0.4345, 0.0323, 0.1387], ["O", 0.6226, 0.5927, 0.8003], ["O", 0.1901, 0.9647, 0.049], ["Lu", 0.5451, 0.1836, 0.5767], ["O", 0.0356, 0.7256, 0.5819], ["Lu", 0.0729, 0.8809, 0.4856], ["Lu", 0.6748, 0.1921, 0.9368], ["Lu", 0.2893, 0.1476, 0.0566], ["Al", 0.2388, 0.9788, 0.7226], ["O", 0.982, 0.1818, 0.1216], ["O", 0.8679, 0.2044, 0.8954], ["O", 0.6266, 0.8787, 0.4281], ["O", 0.4058, 0.2313, 0.9261], ["Al", 0.572, 0.791, 0.3051], ["O", 0.9424, 0.9222, 0.1049], ["O", 0.6271, 0.0233, 0.004], ["Lu", 0.8034, 0.3377, 0.5194], ["Lu", 0.3297, 0.2526, 0.3243], ["O", 0.522, 0.8006, 0.6894]]}, "run_times": ["r²SCAN and HSE06 on the channel's crystal in our DFT code (4 atoms): 11 s on 16 vCPUs (Intel Xeon).", "melt, quench and vibrations of the glass with PET-MAD, 6 runs (100 atoms): 1,781 to 4,640 s each on 4 vCPUs (AMD EPYC).", "r²SCAN relaxation of the glass in our DFT code, 6 runs (100 atoms): 194 to 373 s each on 16 vCPUs (Intel Xeon).", "levels of the glass in our DFT code, once with HSE06 and twice with dielectric-dependent PBE0, 6 runs (100 atoms): 398 to 687 s each on 16 vCPUs (AMD EPYC, Intel Xeon).", "melt and quench of the insulator on the channel with PET-MAD, 10 runs (287 atoms): 598 to 5,746 s each on 16 vCPUs (AMD EPYC, Intel Xeon).", "r²SCAN relaxation of the stack in our DFT code, 10 runs (377 atoms): 467 to 1,659 s each on 16 vCPUs (AMD EPYC, Intel Xeon)."]}